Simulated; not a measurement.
{"material": "amorphous Si₆₆La₃₄ oxide", "family": "silicate glasses and oxynitrides", "design": {"base": "Si", "second": "La", "second_percent": 34, "third": null, "third_percent": 0, "fourth": null, "fourth_percent": 0, "nitrogen": 0}, "nominal_atomic_percent": {"La": 12.01, "O": 64.66, "Si": 23.32}, "method": "The learned potential PET-MAD-S 1.6 cooled 6 melts of about 100 atoms (starting temperature 3600 to 4100 K) at 79 to 89 K/ps, with its pressure corrected to DFT's, to 45% of their starting temperature, and then to 300 K in a few ps. r²SCAN+rVV10 then relaxed each glass's atoms and volume at 0 K. Springs kept the hot anions from pairing. So fast a quench leaves more disorder than a real glass has, and the composition may really crystallise or unmix. VASP then calculated the cells in r²SCAN+rVV10 at one k-point, without spin. A cell counts as relaxed if no force is over 0.15 eV/Å. A learned potential proposes how the ions follow a strain or a field, and directions in which it slides are pinned. That can leave one cell's modulus a fifth too high. The moduli are Voigt's averages, an upper bound. Neighbours are counted within 1.32 times the cation's usual distance to its three nearest anions, and their means are over the cations. The mean bond length averages each kind of bond's median. The formation energy is from the elements' crystals and molecules, whose runs had their own cutoff and k-meshes, with no correction. ε∞ and the Born charges are plain r²SCAN's. The spectrum is VASP's r²SCAN+U, with a U of 3 eV on La's 4f shell, in Dudarev's form. It is of independent electrons on a 2×2×2 mesh, with the empty bands raised by HSE06's shift from r²SCAN+U's levels. Tauc's line is fitted where α is 30,000 to 200,000 per cm, and no gap is given where it ends well below the cells' lowest transitions. The index is at 633 nm, from ε∞ in a finite field, with that spectrum's dispersion.", "check_against_measurements": {"summary": "Against measurements on dense films and bulk glasses of oxides and oxynitrides, this method's mean error, and its root-mean-square error in a change, were: density 1% low and 5% (45 cases); Young's modulus 18% low and 21% (29 cases); index 1% high and 3% (34 cases); dielectric constant κ 3% low and 37% (76 cases); Tauc gap 13% low and 23% (31 cases, and 1 with no value). Over amorphous materials of all sorts, they were 1% high and 2% for 50 bond lengths, and 1% high and 13% for 53 coordination numbers. No formation energy or thermal conductivity was compared. Those cases had no U on La, so the Tauc gap and the index with it haven't been compared with measurements.", "properties": {"density": {"bar": "met", "least_change_taken_as_resolved": "12%"}, "Young's modulus": {"bar": "missed, with an error in a change of 21% (23% among films), against a bar of 11% and 64% for predicting no change", "least_change_taken_as_resolved": "26%"}, "refractive index": {"bar": "missed, with an error in a change of 4.1% among films, against a bar of 3.5% and 19% for predicting no change", "least_change_taken_as_resolved": "7%"}, "dielectric constant κ": {"bar": "missed, with an error in a change of 37% (45% among films), against a bar of 15% and 90% for predicting no change", "least_change_taken_as_resolved": "57%"}, "Tauc gap": {"bar": "missed, with an error in a change of 23%, against a bar of 9% and 39% for predicting no change", "least_change_taken_as_resolved": "26%"}, "mean bond length": {"bar": "missed, with an error in a change of 2.7% among films, against a bar of 2% and 22% for predicting no change", "least_change_taken_as_resolved": "4%"}, "mean coordination number": {"bar": "missed, with an error in a change of 13% (15% among films), against a bar of 10% and 69% for predicting no change", "least_change_taken_as_resolved": "17%"}}}, "known_limit": "In the comparison with measurements, five of nine films with much La or Zr had a calculated κ of 1.6 to 1.8 times the measured one, though two of LaLuO₃ had a third too little. So a rise in κ that comes from adding either may not be real.", "density_g_per_cm3": {"mean": 3.899, "standard_error": 0.072, "cells": 6}, "youngs_modulus_gpa": {"mean": 75.843, "standard_error": 4.64, "cells": 6}, "refractive_index": {"mean": 1.703, "standard_error": 0.019, "cells": 4}, "static_dielectric_constant": {"mean": 9.753, "standard_error": 0.5, "cells": 4}, "tauc_gap_ev": {"mean": 6.449, "standard_error": 0.104, "cells": 4}, "mean_coordination": {"mean": 5.028, "standard_error": 0.036, "cells": 6}, "mean_bond_length_angstrom": {"mean": 2.046, "standard_error": 0.006, "cells": 6}, "formation_energy_ev_per_atom": {"mean": -3.279, "standard_error": 0.008, "cells": 6}, "reuss_lower_bound_on_youngs_modulus_gpa": 62.424, "neighbours": {"La": {"O": {"number": 7.014, "median_distance_angstrom": 2.509}}, "O": {"La": {"number": 1.308, "median_distance_angstrom": 2.509}, "Si": {"number": 1.44, "median_distance_angstrom": 1.626}}, "Si": {"O": {"number": 4.0, "median_distance_angstrom": 1.626}}}, "spectrum": {"note": "Near and below the gap it includes the defect states that so fast a quench leaves.", "photon_energy_ev": [5.4, 5.9, 6.4, 6.9, 7.4, 7.9, 8.4, 8.9, 9.4], "epsilon_2": [0.0, 0.005, 0.038, 0.168, 0.533, 1.177, 1.956, 2.533, 2.659]}, "notes_on_the_results": {"remarks": ["HSE06's highest filled and lowest empty levels at Γ, which may be a defect's, lie 5.66, 5.65, 6.04, 5.93 eV apart in the cells. It puts the six levels on each side of the gap 1.16 eV further apart, on average, than r²SCAN+U does.", "Tauc's line is fitted to the cells' mean r²SCAN+U spectrum of independent electrons, raised by that much, where α is 30,000 to 200,000 cm⁻¹. α first reaches 10,000 cm⁻¹ at 6.55 eV and 100,000 cm⁻¹ at 7.45 eV.", "The cells' own indices are 1.733, 1.645, 1.711, 1.721, and those cells' mean density is 3.890 g/cm³."]}, "run_times": ["melt and quench on the learned potential PET-MAD-S 1.6, 3 runs (99 atoms): 3,609 to 3,661 s each on 4 vCPUs (Intel Xeon).", "r²SCAN+rVV10 relaxation in VASP, 6 runs (99 to 102 atoms): 369 to 3,489 s each on 16 vCPUs (AMD EPYC, Intel Xeon).", "r²SCAN response to a field in VASP, 4 runs (99 to 102 atoms): 1,218 to 2,830 s each on 16 vCPUs (AMD EPYC, Intel Xeon).", "r²SCAN response to a field in VASP (again, by damped steps, as the Born charges had missed their sum rule), 2 runs (99 atoms): 2,018 to 2,882 s each on 16 vCPUs (AMD EPYC).", "r²SCAN+rVV10 force constants in VASP, 4 runs (99 to 102 atoms): 503 to 2,065 s each on 16 vCPUs (AMD EPYC, Intel Xeon).", "r²SCAN+rVV10 elastic constants in VASP, 6 runs (99 to 102 atoms): 940 to 2,264 s each on 16 vCPUs (AMD EPYC, Intel Xeon).", "HSE06 levels in VASP, 4 runs (99 to 102 atoms): 183 to 372 s each on 16 vCPUs (AMD EPYC, Intel Xeon).", "melt and quench on the learned potential PET-MAD-S 1.6 (with VASP's single points, to correct its pressure), 3 runs (99 to 102 atoms): 5,631 to 5,683 s each on 4 vCPUs (AMD EPYC).", "r²SCAN+U levels in VASP, 4 runs (99 to 102 atoms): 168 to 225 s each on 4 vCPUs (AMD EPYC, Intel Xeon).", "r²SCAN+U optical spectrum in VASP, 4 runs (99 to 102 atoms): 524 to 1,648 s each on 16 vCPUs (AMD EPYC, Intel Xeon)."]}